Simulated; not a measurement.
{"formula": "CdNpF6", "space_group": "Fm-3m", "property": "electric field gradients and quadrupole couplings", "method": {"name": "r²SCAN+U (U = 1 eV on Np)", "program": "dft", "known_error": "In our tests on 74 crystals, none a known magnet or with a U, 83 quadrupole couplings lay typically 10% from the measured ones, but small ones can be far off, and in four salts with nearly degenerate d orbitals Fe's Mössbauer splittings were mostly 1.6 to 3 times too large."}, "notes": ["The gradients are for atoms at rest. Vzz is the tensor's principal value of largest size.", "Spin–orbit coupling is left out, which can move the gradients at and beside Np. In our tests it moved some heavy elements' by next to nothing, and Bi's in Bi₂Se₃ by over half.", "The gradients are those of the magnetic state, whose order, uneven filling of the orbitals or slight distortion can give a site a gradient or an asymmetry that the structure's symmetry forbids. Where it makes a site's atoms differ, the largest is given.", "The remaining notes are on the crystal's structure and ground state.", "The ground state's moments on neptunium are the spins alone, without the orbital moments that spin–orbit coupling brings. The real moments on neptunium, and their order, may be quite different, or they may vanish.", "With spin–orbit coupling a gap in r²SCAN+U is usually too narrow, so it needn't be nearer the real one than the gap without.", "r²SCAN+U can choose the wrong magnetic order, or give one to a crystal that really has none."], "caution": "The crystal's structure or ground state is in some doubt; see the notes after the results.", "structure": {"cell": {"a": 8.781}, "sites": [["Cd", "4a", 0, 0, 0], ["Np", "4b", 0.5, 0.5, 0.5], ["F", "24e", 0.2527, 0, 0]], "relaxed_in": "r²SCAN+U (U = 1 eV on Np)", "starting_structure": "a calculated one, made by putting other elements into a structure from the Materials Project or the Crystallography Open Database and relaxing it with the learned potential PET-OMat"}, "values": {"sites": {"Cd": {"Vzz_1e21_V_per_m2": 0.0}, "Np": {"Vzz_1e21_V_per_m2": 0.0}, "F": {"Vzz_1e21_V_per_m2": 7.62, "asymmetry": 0.0, "Vzz_axis": "along ⟨100⟩ (along its bonds to Cd and Np)"}}}, "ground_state": {"method": "r²SCAN+U", "program": "dft", "energy_above_hull_meV_per_atom": 61, "magnetic_order": "ferromagnetic", "kind_of_order_is_decided_in_this_method": false}, "notes_on_the_results": {"notes": ["Among the atoms of F, Vzz lies along 3 different directions.", "By Löwdin's projections, F's p orbital along the axis of Vzz holds 1.80 electrons, and the two across it 1.91 each on average. These counts move charge from anions to cations, so they compare only between sites with like neighbours, and to about 0.03 electron. In our tests an imbalance of under 0.2 electron followed the gradient poorly.", "The remaining notes are on the crystal's structure and ground state.", "The magnetic order is undecided, since the lowest states are too close to rank with confidence.", "The gap depends on the order: in r²SCAN+U and on the same k-points, another state, with opposed spins and no net moment, has a gap that is 0.10 eV wider.", "The electrons with a U may settle in several states, and this is the lowest that a search found in this cell."]}, "run_times": {"this_property": ["r²SCAN+U single point with electric field gradients (8 atoms, 6×6×6 k-mesh, spin-polarised): 32 s on 4 vCPUs (Intel Xeon).", "r²SCAN+U single point (8 atoms, 6×6×6 k-mesh, spin-polarised): 34 s on 4 vCPUs (Intel Xeon).", "Together these used 4.4 vCPU-minutes."]}}